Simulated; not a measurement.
{"material": "amorphous InGaZnO₄", "defect": "Li in place of Zn", "method": "These results are calculated by density functional theory, in the hybrid HSE06 unless a key names another functional. The film is modelled by 6 periodic cells, with no surface, which were chosen from 8 for a low energy and a wide gap. First the learned potential PET-MAD-S 1.6 quenched them from the melt at about 60 K/ps, with springs to keep hot anions from pairing. r²SCAN then aged each by keeping whichever of over 100 local disturbances lowered it, and r²SCAN+rVV10 relaxed it to zero stress. Plain r²SCAN then relaxed its atoms once more. Each site is a random Zn atom of a cell. The film only relaxes about the defect, and isn't melted or annealed with it, so an impurity that was there during growth may be bonded otherwise. Our plane-wave PAW DFT code relaxed each charge at fixed volume and spin, first in r²SCAN (500 eV) from distorted starts and from the neighbouring charges' structures, and then in HSE06 (450 eV) from the best of those, at the k-point (¼, ¼, ¼), with Γ too for the band edges. Spin–orbit coupling and zero-point motion are left out. Charged cells have Kumagai and Oba's correction, and vertical levels that of Gake et al., both in our own code, with the film's dielectric constants from perturbation theory in r²SCAN, at Γ in one to three of its cells.", "known_error": "In our tests, mostly on vacancies, H and main-group guests in oxides and nitrides, a site's thermodynamic level in HSE06 moved by 0.05 eV in VASP at the same structures (root mean square), by 0.2 in a cell four times as large, and by 0.2 with 60% more starts, which moved a mean of six sites by 0.1. Most hardly moved, and a few by 1 eV or more. Those starts moved HSE06's vertical levels by 0.4 eV, and formation energies in both HSE06 and r²SCAN by 0.2, apart from two sites in Si₃N₄. Where we compared them, HSE06's gaps of such cells lay from about 1.5 eV under measured ones (SiO₂ and AlN) to about 1 over (Nb₂O₅), so whether a level near an edge is in a real film's gap isn't settled.", "check_against_measurements": "In HSE06, eleven vertical levels in amorphous oxides were 0.9 eV from measured absorption, photoemission and detrapping energies (root mean square), which misses our bar of 0.6, though an absorption also has the attraction that these leave out. The error in a change was 1.2 eV, against 2.1 for predicting none. HSE06's thermodynamic levels in two silicate glasses failed against redox potentials in melts: under 80% of pairs were in order, and changes were worse than predicting none. A melt compensates each charge and these cells don't, and the errors follow the defect's charge, by about 1 eV for each unit.", "definitions": "A level is the Fermi level at which two relaxed charges are equal in energy, whatever barrier lies between them. A vertical level keeps the atoms of its first charge, and has no attraction between electron and hole. Each method's edges are its own highest filled and lowest empty levels of the same cell with nothing added. They can be tail states, and they and the film's own traps can lie on the miscoordinated atoms that a fast quench leaves. U is the level at which a charge gains an electron less that at which it loses one. It is given only at sites where every carrier is on or beside the defect, and the spin on the Li changes in both steps with no bond between anions made or broken, so its mean needn't be the difference of the mean levels. A carrier counts as spread if under about half of it lies in a sphere of 15 atoms' volume. So small a cell can't hold a shallow, hydrogen-like state. A state with no unpaired electron is spin-restricted. Each method has its own state of each charge, which is the lowest that it found, except that one with a spread carrier has to be 0.7 eV lower to count, and one with a carrier trapped elsewhere 0.5 eV. Charges that weren't tried can be lower, as the film itself can trap further carriers. A bond is any contact within 0.45 Å of the covalent radii's sum that no third atom bridges at over 80°. Formation energies have the Fermi level at the method's own valence edge, and exchange atoms with bcc Li and hcp Zn. They leave out what the glass itself gained, where undoing the defect shows a gain. If the Li held all the change, its formal valence would be the charge plus 2. An atom's spin or share is that in its Voronoi cell.", "charges_tried": ["0", "−1"], "site": "4 of 6", "place_angstrom": [7.74, 6.07, 6.13], "bonds_of_the_Zn_that_was_there_in_r2scan": "O at 1.93, O at 1.93, O at 1.96, O at 2.00 Å", "the_host_cells_atoms_by_number_of_bonds_in_r2scan": {"Ga": {"4": 9, "5": 5, "6": 1}, "In": {"5": 5, "6": 10}, "O": {"3": 24, "4": 36}, "Zn": {"4": 11, "5": 4}}, "structure_before_relaxing_made_from_the_r2scan_host": {"lattice_angstrom": [[10.903, -0.011, -0.027], [-0.012, 10.698, -0.102], [-0.027, -0.1, 10.955]], "positions_angstrom": {"Ga1": [5.69, 5.49, 4.15], "Ga2": [9.83, 1.01, 4.79], "Ga3": [9.52, 4.23, 11.1], "Ga4": [4.11, -0.54, 3.29], "Ga5": [3.78, 9.61, 0.17], "Ga6": [2.34, 6.7, 9.95], "Ga7": [9.78, 8.36, 5.24], "Ga8": [8.16, 7.44, -0.08], "Ga9": [10.02, 4.22, 5.88], "Ga10": [1.46, 1.82, 6.13], "Ga11": [1.55, 4.39, 7.52], "Ga12": [-0.01, 6.71, 0.47], "Ga13": [7.14, 2.9, 5.71], "Ga14": [5.01, 8.21, 5.47], "Ga15": [5.27, 1.11, 8.09], "In16": [8.59, 1.51, 8.51], "In17": [2.72, 9.09, 8.07], "In18": [6.26, 4.55, 12.26], "In19": [7.21, 10.22, 10.59], "In20": [3.75, 6.66, 1.92], "In21": [1.58, 0.93, 1.96], "In22": [7.14, 10.53, 5.3], "In23": [9.68, 1.56, 0.81], "In24": [7.26, 4.57, 8.95], "In25": [11.16, 9.44, 10.3], "In26": [0.88, 8.36, 2.6], "In27": [9.12, 5.59, 3.28], "In28": [4.13, 5.8, 7.1], "In29": [4.2, 4.17, -1.23], "In30": [3.87, 2.98, 3.33], "O31": [9.85, 7.59, 10.16], "O32": [3.21, 2.49, 10.66], "O33": [10.76, 5.06, 7.33], "O34": [8.02, 0.63, 1.49], "O35": [9.54, 3.87, 1.92], "O36": [7.96, 1.67, 4.49], "O37": [6.08, 3.6, 10.45], "O38": [9.01, 0.54, 6.68], "O39": [3.69, 0.23, 8.37], "O40": [5.23, 7.38, 3.78], "O41": [9.3, 10.7, 9.89], "O42": [10.69, 9.85, 1.39], "O43": [1.63, 2.57, 7.81], "O44": [3.7, 7.79, 6.78], "O45": [4.45, 4.93, 2.85], "O46": [3.91, 9.66, 4.97], "O47": [2.21, 10.51, 0.02], "O48": [7.72, 8.63, 1.25], "O49": [5.56, 3.63, 4.93], "O50": [2.52, 4.99, 6.0], "O51": [9.61, 8.48, 7.1], "O52": [2.04, 9.99, 3.12], "O53": [8.32, 4.37, 5.25], "O54": [5.74, 2.71, 2.07], "O55": [2.07, 6.73, 3.03], "O56": [0.3, 5.04, -0.19], "O57": [-0.04, 4.95, 4.36], "O58": [3.71, 8.11, 9.82], "O59": [3.05, 5.4, 11.16], "O60": [10.59, 1.43, 3.07], "O61": [8.25, 6.23, 7.98], "O62": [0.65, 8.06, 4.85], "O63": [8.11, 5.48, 10.88], "O64": [6.79, 0.59, 8.94], "O65": [1.24, 7.59, 8.7], "O66": [5.65, 6.68, 0.85], "O67": [0.68, 2.01, 0.3], "O68": [3.73, 1.06, 2.41], "O69": [1.96, 3.17, 2.44], "O70": [5.79, 6.15, 5.9], "O71": [6.55, 8.85, 6.33], "O72": [7.79, 3.18, 7.49], "O73": [5.41, 5.67, 8.77], "O74": [10.7, 2.55, 5.58], "O75": [2.7, 5.26, 8.66], "O76": [1.02, 10.36, 8.58], "O77": [4.71, 2.93, 8.02], "O78": [8.9, 2.84, 10.13], "O79": [7.13, 5.43, 2.98], "O80": [0.73, 0.15, 5.84], "O81": [7.06, 8.27, 9.62], "O82": [9.15, 9.87, 4.26], "O83": [2.93, 2.13, 5.09], "O84": [6.08, 10.27, 3.39], "O85": [8.66, 7.05, 4.75], "O86": [10.09, 7.01, 2.05], "O87": [5.94, 1.32, 6.31], "O88": [4.17, 8.82, 1.79], "O89": [1.47, 7.77, 0.44], "O90": [5.23, 10.69, 0.02], "Zn91": [7.69, 8.19, 7.76], "Zn92": [10.29, 6.86, 8.16], "Zn93": [1.55, 6.1, 4.72], "Zn94": [0.2, 3.35, 3.21], "Zn95": [1.78, 3.77, 0.58], "Zn96": [10.51, 10.23, 7.29], "Zn97": [5.43, 7.18, 9.97], "Zn98": [4.33, 2.7, 6.2], "Zn99": [8.96, 9.74, 2.29], "Zn100": [1.98, 9.57, 5.04], "Zn101": [6.83, 1.35, 2.84], "Zn102": [2.18, 1.23, 9.48], "Zn103": [4.72, 1.74, 0.7], "Zn104": [6.16, 8.3, 2.34], "Li105": [7.74, 6.07, 6.13]}}, "gap_in_hse06_ev": 2.78, "gap_in_r2scan_ev": 1.63, "levels": [{"charges": "0/−1", "above_valence_edge_in_hse06_ev": 0.83, "below_conduction_edge_in_hse06_ev": 1.95, "above_valence_edge_in_r2scan_ev": 0.11, "notes_on_hse06": ["Here the spin changes on the atoms beside the Li, and hardly on the Li itself."]}], "vertical_levels": [{"from_charge": "0", "to_charge": "−1", "above_valence_edge_in_hse06_ev": 2.57, "below_conduction_edge_in_hse06_ev": 0.21}], "states_in_hse06": [{"charge": "0", "unpaired_electrons": 1, "carriers": "on or beside the defect", "lowest_of_the_charges_tried_at_fermi_levels": "below 0.83 eV", "formation_energy_in_r2scan_ev": 0.8, "bonds_of_the_added_Li": "O at 1.89, O at 1.92, O at 1.94, O at 1.97 Å", "atoms_with_most_spin": [{"atom": "O53", "spin": 0.54, "from_the_added_atom_angstrom": 1.9, "bonds": "Ga at 1.83, Li at 1.92, Ga at 1.94 Å"}, {"atom": "O72", "spin": 0.43, "from_the_added_atom_angstrom": 3.2, "bonds": "Ga at 1.95, In at 2.14, In at 2.18 Å"}], "other_minima": [{"uncorrected_energy_over_this_in_hse06_ev": 0.22, "unpaired_electrons": 1}], "unpaired_electrons_tried_in_either_method": [1], "starts": {"HSE06": 3, "r²SCAN": 8}, "largest_force_ev_per_angstrom": 0.035, "relaxed_positions_of_atoms_that_moved_over_0.15_angstrom": {"Ga13": [6.99, 2.78, 5.71], "In24": [7.29, 4.73, 8.93], "O37": [6.17, 3.72, 10.44], "O53": [8.21, 4.29, 5.66], "O79": [7.21, 5.13, 3.11]}}, {"charge": "−1", "unpaired_electrons": 0, "lowest_of_the_charges_tried_at_fermi_levels": "above 0.83 eV", "formation_energy_in_r2scan_ev": 0.9, "correction_included_in_hse06_ev": 0.26, "bonds_of_the_added_Li": "O at 1.88, O at 1.93, O at 1.95, O at 1.99 Å", "unpaired_electrons_tried_in_either_method": [0], "starts": {"HSE06": 1, "r²SCAN": 8}, "largest_force_ev_per_angstrom": 0.007, "relaxed_positions_of_atoms_that_moved_over_0.15_angstrom": {"Zn91": [7.66, 8.08, 7.67]}}]}